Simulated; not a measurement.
{"formula": "Ta6Nb3Pt", "space_group": "P2_1/m", "property": "orbital make-up of the electronic states", "method": {"name": "r²SCAN, with Löwdin's projections of the states", "program": "our DFT code", "known_error": "In our tests on 61 crystals, our DFT code and VASP agreed within 0.05 eV on a centre and 1 point on a share nine times in ten, but another choice of orbitals often changes a share by 10 to 60% of itself, and typically moves a centre by 0.1 eV, or by 0.3 for an early metal's d and 0.7 for a metal's p."}, "notes": ["Our DFT code projects the states on free atoms' orbitals, made orthogonal by Löwdin's method, and our own script averages over energy, so counts and shares are approximate.", "A shell's centre is the mean energy of the middle 80% of its filled states, over all its element's atoms, and its marks are the means around their 10% and 90% points. Its count includes its share of the bonds, so a formally empty shell has one too.", "Energies are from the Fermi level, and states are counted down to −12 eV, or −17 for Ta 5d and Nb 4d. A shell may have gaps between its marks, so its centre is a mean and needn't be a level. Weight in a distant band can pull a mark far out, and the centre too.", "Densities of states are of both spins, and are converged to about 5%, except beside narrow peaks and in dips. Those at the Fermi level are averaged over about 0.1 eV, so beside a steep edge they take in its tail.", "The rest of the states lies in shells that aren't named, such as most elements' outer s, or in no orbital, as between the atoms. Most metals' empty p shells aren't projected on, so their neighbours' counts and shares take in part of that weight.", "These states are calculated without spin–orbit coupling, which would split Pt 5d and Ta 5d."], "values": {"filled_shells": {"Ta 5d": {"electrons_per_atom": 4.0, "centre_eV": -1.86, "lower_mark_eV": -4.4, "upper_mark_eV": -0.4}, "Nb 4d": {"electrons_per_atom": 4.3, "centre_eV": -1.78, "lower_mark_eV": -3.8, "upper_mark_eV": -0.4}, "Pt 5d": {"electrons_per_atom": 8.7, "centre_eV": -4.36, "lower_mark_eV": -5.3, "upper_mark_eV": -2.0}}, "states_at_the_fermi_level_per_eV_per_atom": 0.91, "mean_states_per_eV_per_atom_in_ranges_from_the_fermi_level": {"−1.5 to 0 eV": 1.3, "−0.3 to 0 eV": 1.13, "0 to 0.3 eV": 0.77, "0 to 1.5 eV": 0.65}, "shares_at_the_fermi_level_percent": {"Ta 5d": 54, "Nb 4d": 28, "Pt 5d": 3, "the rest": 14}, "states_at_the_fermi_level_per_eV_per_atom_of_its_element": {"Ta 5d": 0.82, "Nb 4d": 0.86, "Pt 5d": 0.3}}, "structure": {"cell": {"a": 7.986, "b": 4.694, "c": 9.858, "beta": 107.03}, "sites": [["Ta", "2e", 0.0432, 0.25, 0.3954], ["Ta", "2e", 0.2599, 0.25, 1.0003], ["Ta", "2e", 0.3456, 0.25, 0.3007], ["Ta", "2e", 0.4491, 0.25, 0.5962], ["Ta", "2e", 0.6415, 0.25, 0.1904], ["Ta", "2e", 0.8627, 0.25, 0.8028], ["Nb", "2e", 0.1592, 0.25, 0.703], ["Nb", "2e", 0.7468, 0.25, 0.4983], ["Nb", "2e", 0.9466, 0.25, 0.0974], ["Pt", "2e", 0.5618, 0.25, 0.8835]], "relaxed_in": "r²SCAN", "starting_structure": "a calculated one from the Alexandria database"}, "ground_state": {"method": "r²SCAN", "program": "our DFT code", "energy_above_hull_meV_per_atom": 40, "magnetic_order": "none"}, "notes_on_the_results": {"notes": ["Within 1.5 eV of the Fermi level the density of states, per eV and atom and averaged over about 0.1 eV, is highest (1.45) at −0.95 eV. Within 1.5 eV of the Fermi level it is lowest (0.46) at the upper end of that range."]}, "run_times": {"this_property": ["Our DFT code, r²SCAN single point with density of states (20 atoms, 160 k-points, 882-point k-mesh for the density of states): 2.6 min on 16 vCPUs (Intel Xeon)."]}}